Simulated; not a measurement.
{"formula": "ZnMo2O4", "space_group": "Fd-3m", "property": "surface energy and band edges", "of": {"face": "(1 1 0)", "terminations": ["MoO1.5 (out of MoO2), with ZnMoO2 at 1.53 Å beneath it as cut", "0.5 O (out of MoO2), with ZnMoO2 at 1.49 Å beneath it as cut"]}, "method": {"name": "r²SCAN+U (U = 2.7 eV on Mo) on a slab", "program": "dft", "known_error": "Magnets with a gap are untested, and on ten faces of other crystals ionisation energies were on average 0.8 eV too low in r²SCAN and 0.4 eV off in HSE06, and up to 1.7 and 1.1 too low. No slab in those tests had a U."}, "notes": ["The slab was started in the crystal's magnetic order, and no other was tried at the face.", "The band edges are the crystal's own, and leave out the face's states in the gap, which either side may hold.", "The moments are sizes, for each element's outermost atoms, however deep those lie. Each is within a sphere whose radius is about 0.4 of its atom's shortest bond, so a change in that bond at the face changes the value by that alone.", "The cut shares one plane's atoms unevenly between the two sides, and a face that ends in a whole plane can have very different values.", "The cut breaks 12.8 Mo–O (2.14 to 2.15 Å) and 5.5 Zn–O (1.99 Å) bonds per nm², for the two new faces together.", "The slab's two sides differ, so its energy and stress are their means, and any pair of numbers is in the order of the terminations.", "With a U, the d or f electrons at a face may have several states, and no other was sought.", "The slab is bare and stoichiometric. A learned potential (PET-OMat) chose its cut and starting positions, from which r²SCAN+U relaxed it, with its middle held. A reconstruction may have been missed.", "The remaining notes are on the crystal's structure and ground state.", "The gap in r²SCAN+U may be too narrow, but a U on Mo or W can also open a gap in a crystal that is really a metal.", "r²SCAN+U can choose the wrong magnetic order, or give one to a crystal that really has none."], "caution": "Some of these results are doubtful; see the notes after them.", "structure": {"origin_choice": 2, "cell": {"a": 8.763}, "sites": [["Zn", "8a", 0.125, 0.125, 0.125], ["Mo", "16d", 0.5, 0.5, 0.5], ["O", "32e", 0.2558, 0.2558, 0.2558]], "relaxed_in": "r²SCAN+U (U = 2.7 eV on Mo)", "starting_structure": "a calculated one from the Materials Project", "slab": {"atoms": 84, "thickness_A": 18.5, "surface_cell": {"a": 6.17, "b": 8.84, "gamma": 90.0}}}, "values": {"mean_surface_energy_J_per_m2": 1.82, "ionisation_energy_eV": [4.5, 5.58], "electron_affinity_eV": [2.06, 3.15], "filled_surface_states_above_valence_top_eV": 0.44, "empty_surface_states_below_conduction_bottom_eV": 0.88, "mean_tensile_surface_stress_averaged_over_directions_N_per_m": 0.6, "outer_atoms_move_out_from_slab_middle_A": [{"O": {"least": -0.2, "greatest": 0.0}, "Mo": {"least": -0.28, "greatest": 0.12}}, {"O": -0.08}], "moment_within_spheres_of_topmost_atoms_μB": [{"Mo": {"least": 1.5, "greatest": 2.02}}, {"Mo": {"least": 0.79, "greatest": 1.61}}], "their_moment_within_spheres_in_the_crystal_μB": [{"Mo": 1.74}, {"Mo": 1.74}]}, "ground_state": {"method": "r²SCAN+U", "program": "dft", "energy_above_hull_meV_per_atom": 0, "magnetic_order": "antiferromagnetic"}, "notes_on_the_results": {"notes": ["Those differ slightly, which adds to the error of any difference between the runs, and can by itself fail a check.", "Relaxing forms new Zn–O bonds of 2.02 Å in place of severed ones.", "It moves O atoms by up to 1.8 Å, so the values are of a face that has rearranged, and may no longer end as it was cut.", "A calculation of the band edges in HSE06 failed, since the slab's spins changed in one of its runs.", "Another cut of this face gives 1.94 J/m².", "The remaining notes are on the crystal's structure and ground state.", "The crystal's relaxation began in space group R-3m with 14 atoms in the primitive cell, and ended within 0.03 Å of the higher symmetry of space group Fd-3m.", "In its magnetic order, a distortion strains the crystal by up to 0.9% and shifts atoms by up to 0.04 Å, which is averaged out in the structure that is given.", "A U works against bonds between atoms of Mo or W, and favours moments in their place. In this crystal, atoms of Mo or W have moments, and their polyhedra share edges or faces. Not all such neighbours really bond. But if these do, their moments, their couplings and the gap may be false, and a form with shorter bonds may be more stable. An oxide may also seem much more stable than it is: of 36 with such moments, the U lowered the energy above the hull in 28, and by over 100 meV per atom in 11."]}, "run_times": {"this_property": ["The learned potential PET-OMat, first guess at the structure, which DFT may not use (28 atoms): 8 s on 4 vCPUs (Intel Xeon).", "The learned potential PET-OMat, screening and relaxations of candidate slabs, 4 runs: from 76 s (at most 96 atoms, 1 face) to 4.4 min (at most 96 atoms, 5 faces) on 16 vCPUs (Intel Xeon), summing to 12 min.", "r²SCAN+U single point, 29 runs (spin-polarised): from 18 s (28 atoms, 48 k-points) to 9.5 min (84 atoms, 63 k-points, cell with vacuum) on 16 vCPUs (AMD EPYC), summing to 79 min.", "r²SCAN+U single point, 3 runs (54 k-points, spin-polarised, cell with vacuum): from 7.5 min (84 atoms) to 19 min (112 atoms) on 32 vCPUs, summing to 43 min.", "r²SCAN+U relaxation in a fixed cell, 12 runs (spin-polarised, cell with vacuum): from 1.7 min (56 atoms, 6 k-points, 12 steps) to 15 min (84 atoms, 6 k-points, 16 steps) on 16 vCPUs (AMD EPYC), summing to 63 min.", "r²SCAN+U relaxation in a fixed cell (112 atoms, 24 k-points, spin-polarised, cell with vacuum, 7 steps): 12 min on 32 vCPUs (AMD EPYC).", "HSE06 single point with band energies (28 atoms, 24 k-points, bands at 3 k-points, spin-polarised): 2.3 min on 16 vCPUs (AMD EPYC).", "PBEsol+U single point (28 atoms, 8 k-points, spin-polarised): 12 s on 4 vCPUs (AMD EPYC).", "HSE06 single point, 5 runs (spin-polarised): from 5.5 min (28 atoms, 24 k-points) to 65 min (56 atoms, 6 k-points, cell with vacuum) on 16 vCPUs (AMD EPYC), summing to 4.3 h.", "HSE06 single point (84 atoms, 6 k-points, spin-polarised, cell with vacuum): 1.8 h on 32 vCPUs (AMD EPYC).", "r²SCAN+U single point with band energies (28 atoms, 24 k-points, bands at 1 k-point, spin-polarised): 24 s on 4 vCPUs (AMD EPYC).", "r²SCAN+U single point with band energies, 5 runs (spin-polarised, cell with vacuum): from 5.0 min (84 atoms, 20 k-points, bands at 20 k-points) to 10 min (112 atoms, 15 k-points, bands at 17 k-points) on 16 vCPUs (AMD EPYC), summing to 34 min.", "HSE06 single point (84 atoms, 8 k-points, spin-polarised, cell with vacuum): 27 min on 16 vCPUs (AMD EPYC).", "Together these used 214 vCPU-hours.", "These runs were for 6 cuts of its faces together."]}}